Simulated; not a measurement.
{"formula": "Ba6Y2Co4O15", "space_group": "P2/c", "property": "electric field gradients and quadrupole couplings", "method": {"name": "r²SCAN+U (U = 2.3 eV on Co)", "program": "dft", "known_error": "In our tests on 74 crystals, none a known magnet or with a U, 83 quadrupole couplings lay typically 10% from the measured ones, but small ones can be far off, and in four salts with nearly degenerate d orbitals Fe's Mössbauer splittings were mostly 1.6 to 3 times too large."}, "notes": ["The gradients are for atoms at rest. Vzz is the tensor's principal value of largest size. A coupling is the size of eQVzz/h, for the isotope's tabulated quadrupole moment Q (Stone, IAEA, INDC(NDS)-0833, 2021). A site's number counts its element's sites in the structure's order.", "The gradients are those of the magnetic state, whose order, uneven filling of the orbitals or slight distortion can give a site a gradient or an asymmetry that the structure's symmetry forbids. Where it makes a site's atoms differ, the largest is given. An NQR line leaves out the hyperfine field of that order, which would split it.", "The remaining notes are on the crystal's structure and ground state.", "In our tests on oxides, the gap in r²SCAN with a U missed measured ones by 0.5 eV on average, and was about as often too wide as too narrow.", "r²SCAN+U can choose the wrong magnetic order, or give one to a crystal that really has none."], "caution": "Some of these results are doubtful; see the notes after them.", "structure": {"cell": {"a": 7.982, "b": 5.981, "c": 18.304, "beta": 90.97}, "sites": [["Ba", "2e", 0, 0.2089, 0.25], ["Ba", "2f", 0.5, 0.1707, 0.25], ["Ba", "4g", 0.0199, 0.2506, 0.5888], ["Ba", "4g", 0.4975, 0.2529, 0.9224], ["Y", "4g", 0.2456, 0.2469, 0.411], ["Co", "4g", 0.2338, 0.2789, 0.763], ["Co", "4g", 0.2464, 0.2467, 0.0637], ["O", "2e", 0, 0.6934, 0.25], ["O", "4g", 0.0422, 0.269, 0.1074], ["O", "4g", 0.2351, 0.0111, 0.5029], ["O", "4g", 0.2345, 0.484, 0.993], ["O", "4g", 0.2494, 0.0472, 0.8359], ["O", "4g", 0.2796, 0.4589, 0.3095], ["O", "4g", 0.3005, 0.1467, 0.6808], ["O", "4g", 0.4685, 0.2575, 0.0892]], "relaxed_in": "r²SCAN+U (U = 2.3 eV on Co)", "starting_structure": "a calculated one from the Materials Project"}, "values": {"sites": {"Ba1": {"Vzz_1e21_V_per_m2": -14.1, "asymmetry": 0.82, "isotope": "137Ba", "quadrupole_coupling_size_MHz": 80.5, "highest_NQR_line_MHz": 44.5}, "Ba2": {"Vzz_1e21_V_per_m2": 10.3, "asymmetry": 0.87, "isotope": "137Ba", "quadrupole_coupling_size_MHz": 58.7, "highest_NQR_line_MHz": 32.9}, "Ba3": {"Vzz_1e21_V_per_m2": 4.08, "asymmetry": 0.39, "isotope": "137Ba", "quadrupole_coupling_size_MHz": 23.3, "highest_NQR_line_MHz": 11.9}, "Ba4": {"Vzz_1e21_V_per_m2": -9.96, "asymmetry": 0.61, "isotope": "137Ba", "quadrupole_coupling_size_MHz": 56.8, "highest_NQR_line_MHz": 30.1}, "Y": {"Vzz_1e21_V_per_m2": 5.45, "asymmetry": 0.85}, "Co1": {"Vzz_1e21_V_per_m2": -9.36, "asymmetry": 0.67, "Vzz_axis": "at 69° to its shortest bond (to O)", "isotope": "59Co", "quadrupole_coupling_size_MHz": 95.0, "highest_NQR_line_MHz": 19.4}, "Co2": {"Vzz_1e21_V_per_m2": -9.46, "asymmetry": 0.94, "Vzz_axis": "at 70° to its shortest bond (to O)", "isotope": "59Co", "quadrupole_coupling_size_MHz": 96.1, "highest_NQR_line_MHz": 18.6}, "O1": {"Vzz_1e21_V_per_m2": 7.66, "asymmetry": 0.07, "isotope": "17O", "quadrupole_coupling_size_MHz": 4.74, "highest_NQR_line_MHz": 1.42}, "O2": {"Vzz_1e21_V_per_m2": 2.84, "asymmetry": 0.85, "isotope": "17O", "quadrupole_coupling_size_MHz": 1.76, "highest_NQR_line_MHz": 0.477}, "O3": {"Vzz_1e21_V_per_m2": -2.9, "asymmetry": 0.85, "isotope": "17O", "quadrupole_coupling_size_MHz": 1.8, "highest_NQR_line_MHz": 0.487}, "O4": {"Vzz_1e21_V_per_m2": 2.96, "asymmetry": 0.36, "isotope": "17O", "quadrupole_coupling_size_MHz": 1.83, "highest_NQR_line_MHz": 0.536}, "O5": {"Vzz_1e21_V_per_m2": 2.94, "asymmetry": 0.4, "isotope": "17O", "quadrupole_coupling_size_MHz": 1.82, "highest_NQR_line_MHz": 0.53}, "O6": {"Vzz_1e21_V_per_m2": 2.16, "asymmetry": 0.89, "isotope": "17O", "quadrupole_coupling_size_MHz": 1.34, "highest_NQR_line_MHz": 0.359}, "O7": {"Vzz_1e21_V_per_m2": 2.38, "asymmetry": 0.37, "isotope": "17O", "quadrupole_coupling_size_MHz": 1.48, "highest_NQR_line_MHz": 0.431}, "O8": {"Vzz_1e21_V_per_m2": 2.42, "asymmetry": 0.37, "isotope": "17O", "quadrupole_coupling_size_MHz": 1.5, "highest_NQR_line_MHz": 0.438}}}, "ground_state": {"method": "r²SCAN+U", "program": "dft", "energy_above_hull_meV_per_atom": 0, "magnetic_order": "antiferromagnetic"}, "notes_on_the_results": {"notes": ["By Löwdin's projections, Co1's d orbitals hold 7.00 electrons, and dxy + dx²−y² − (dxz + dyz)/2 − dz² is −0.46, with z along the axis of Vzz; Co2's d orbitals hold 6.97 electrons, and dxy + dx²−y² − (dxz + dyz)/2 − dz² is −0.48, with z along the axis of Vzz. These counts move charge from anions to cations, so they compare only between sites with like neighbours, and to about 0.03 electron. A positive imbalance makes Vzz more positive, but uneven p orbitals, which aren't counted, often outweigh it.", "Where the asymmetry is near 1, Vzz's sign and axis say little.", "The remaining notes are on the crystal's structure and ground state.", "The electrons with a U may settle in several states, and this is the lowest that a search found in this cell."]}, "run_times": {"this_property": ["r²SCAN+U single point with electric field gradients (108 atoms, 24 k-points, spin-polarised): 3.0 min on 32 vCPUs (AMD EPYC).", "r²SCAN+U single point (108 atoms, 24 k-points, spin-polarised): 7.5 min on 32 vCPUs (AMD EPYC).", "Together these used 5.6 vCPU-hours."]}}